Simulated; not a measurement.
{"formula": "Hf2ZrCu4Ge4", "space_group": "Immm", "property": "orbital make-up of the electronic states", "method": {"name": "r²SCAN, with Löwdin's projections of the states", "program": "our DFT code", "known_error": "In our tests on 61 crystals, our DFT code and VASP agreed within 0.05 eV on a centre and 1 point on a share nine times in ten, but another choice of orbitals often changes a share by 10 to 60% of itself, and typically moves a centre by 0.1 eV, or by 0.3 for an early metal's d and 0.7 for a metal's p."}, "notes": ["Our DFT code projects the states on free atoms' orbitals, made orthogonal by Löwdin's method, and our own script averages over energy, so counts and shares are approximate.", "A shell's centre is the mean energy of the middle 80% of its filled states, over all its element's atoms, and its marks are the means around their 10% and 90% points. Its count includes its share of the bonds, so a formally empty shell has one too.", "Energies are from the Fermi level, and states are counted down to −12 eV, or −17 for Hf 5d, Zr 4d, Ge 4s and Ge 4p. A shell may have gaps between its marks, so its centre is a mean and needn't be a level. Weight in a distant band can pull a mark far out, and the centre too.", "Densities of states are of both spins, and are converged to about 5%, except beside narrow peaks and in dips. Those at the Fermi level are averaged over about 0.1 eV, so beside a steep edge they take in its tail.", "The rest of the states lies in shells that aren't named, such as most elements' outer s, or in no orbital, as between the atoms. Most metals' empty p shells aren't projected on, so their neighbours' counts and shares take in part of that weight.", "These states are calculated without spin–orbit coupling, which would split Hf 5d."], "values": {"filled_shells": {"Hf 5d": {"electrons_per_atom": 3.2, "centre_eV": -3.14, "lower_mark_eV": -8.2, "upper_mark_eV": -0.5}, "Zr 4d": {"electrons_per_atom": 3.2, "centre_eV": -2.64, "lower_mark_eV": -7.1, "upper_mark_eV": -0.3}, "Cu 3d": {"electrons_per_atom": 9.7, "centre_eV": -4.18, "lower_mark_eV": -5.3, "upper_mark_eV": -2.9}, "Ge 4s": {"electrons_per_atom": 1.4, "centre_eV": -10.02, "lower_mark_eV": -11.7, "upper_mark_eV": -4.9}, "Ge 4p": {"electrons_per_atom": 3.3, "centre_eV": -4.16, "lower_mark_eV": -7.0, "upper_mark_eV": -1.6}}, "states_at_the_fermi_level_per_eV_per_atom": 0.4, "mean_states_per_eV_per_atom_in_ranges_from_the_fermi_level": {"−1.5 to 0 eV": 0.28, "−0.3 to 0 eV": 0.36, "0 to 0.3 eV": 0.43, "0 to 1.5 eV": 0.42}, "shares_at_the_fermi_level_percent": {"Hf 5d": 45, "Zr 4d": 24, "Ge 4p": 13, "Cu 3d": 9, "Ge 4s": 2, "the rest": 9}, "states_at_the_fermi_level_per_eV_per_atom_of_its_element": {"Hf 5d": 0.98, "Zr 4d": 1.06, "Cu 3d": 0.094, "Ge 4s": 0.018, "Ge 4p": 0.14}}, "structure": {"cell": {"a": 3.965, "b": 6.512, "c": 13.2}, "sites": [["Hf", "4i", 0, 0, 0.3763], ["Zr", "2b", 0, 0.5, 0.5], ["Cu", "8l", 0, 0.1932, 0.1714], ["Ge", "4g", 0, 0.3015, 0], ["Ge", "4j", 0.5, 0, 0.2169]], "relaxed_in": "r²SCAN", "starting_structure": "a calculated one from the Open Quantum Materials Database"}, "ground_state": {"method": "r²SCAN", "program": "our DFT code", "energy_above_hull_meV_per_atom": 36, "magnetic_order": "none"}, "notes_on_the_results": {"notes": ["Within 1.5 eV of the Fermi level the density of states, per eV and atom and averaged over about 0.1 eV, is highest (0.49) at +1.15 eV. Within 1.5 eV of the Fermi level it is lowest (0.19) at −0.90 eV."]}, "run_times": {"this_property": ["Our DFT code, r²SCAN single point with density of states (11 atoms, 9×9×9 k-mesh, 17×17×17 k-mesh for the density of states): 52 s on 16 vCPUs (AMD EPYC)."]}}